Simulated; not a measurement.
{"formula": "Cs2CuNbSe4", "space_group": "Fddd", "property": "relaxed structure and ground state", "method": {"name": "r²SCAN-L", "program": "VASP 6.6.1", "in_general": "The crystal is relaxed with density functional theory in VASP, a plane-wave PAW code, using r²SCAN-L, a meta-GGA functional that takes the density's Laplacian in place of the orbitals' kinetic energy, with spin. DFT starts from a learned potential's guess (PET-MAD or PET-OMat) where that lies near the starting structure, and from the starting structure too where the guess goes far. A few collinear magnetic orders are tried wherever a moment survives, and the relaxation keeps the starting symmetry unless such an order lowers it. All this is at 0 K, for perfectly ordered crystals, without zero-point energy, spin–orbit coupling, a Hubbard U or long-range dispersion forces. VASP gives the energies, forces and stresses, and our own optimiser moves the atoms and the cell, with the stress corrected for the finite cutoff. With moments it converges badly in VASP at these settings. In our tests on 16 small magnets a tenth of its runs failed, and only four crystals had a result after four or more hours on 16 CPUs. Four elements that it doesn't take here converged in it to energies that seem too low by over 0.1 eV per atom, and a compound could do the same.", "caveats": ["In our tests this functional took one or more elements, which it isn't run on, to energies that seem too low by over 0.1 eV per atom. A compound could do the same."]}, "structure": {"origin_choice": 2, "cell": {"a": 5.811, "b": 14.79, "c": 25.856}, "sites": [["Cs", "16g", 0.125, 0.125, 0.4469], ["Cu", "8a", 0.125, 0.125, 0.125], ["Nb", "8b", 0.125, 0.125, 0.625], ["Se", "32h", 0.1197, 0.2808, 0.9284]], "relaxed_in": "r²SCAN-L", "starting_structure": "a measured one from the Crystallography Open Database", "before_relaxation": {"space_group": "Fddd", "origin_choice": 2, "cell": {"a": 5.804, "b": 14.486, "c": 25.418}, "sites": [["Cs", "16g", 0.125, 0.125, 0.4469], ["Cu", "8a", 0.125, 0.125, 0.125], ["Nb", "8b", 0.125, 0.125, 0.625], ["Se", "32h", 0.1181, 0.2796, 0.9292]]}}, "values": {"volume_Å3_per_atom": 34.72, "density_g_per_cm3": 4.41, "formation_energy_eV_per_atom": -1.131, "band_gap_eV": 1.78, "least_direct_gap_eV": 2.07, "magnetic_order": "none"}, "measured": ["Measured at 293 K: a = 5.804 Å, b = 14.486 Å and c = 25.418 Å (Rumpf et al., European Journal of Solid State and Inorganic Chemistry 34, 1187, 1997; COD 4030903). The relaxed volume is 4.0% larger. In the measured cell, the relaxed fractional coordinates put every atom within 0.03 Å of its measured place."], "notes_on_the_results": {"notes": ["Relaxed Cs₂CuNbSe₄: space group Fddd, 16 atoms in the primitive cell, 34.72 Å³ per atom, 4.41 g/cm³", "Neighbours: Cs has 8 Se at 3.71 to 3.97 Å. Cu has 4 Se at 2.46 Å and 2 Nb at 2.91 Å [CuSe₄ tetrahedron]. Nb has 4 Se at 2.42 Å and 2 Cu at 2.91 Å [NbSe₄ tetrahedron]. Se has 1 Nb at 2.42 Å, 1 Cu at 2.46 Å (Nb–Se–Cu 73°) and 4 Cs at 3.71 to 3.97 Å.", "Formation energy: −1.131 eV per atom, from bcc Cs (space group Im-3m), fcc Cu (space group Fm-3m), bcc Nb (space group Im-3m) and trigonal Se (space group P3_121).", "Magnetism: no moments survive from a start with parallel spins.", "Band gap (r²SCAN-L): 1.78 eV, indirect, from a point near k = (0.52, 0.13, 0.93) to Γ. The least direct gap is 2.07 eV, at a point near k = (0.47, 0.03, 0.02). Here k is in the reciprocal axes of the conventional cell."]}, "run_times": {"this_calculation": ["VASP, r²SCAN-L single point (16 atoms, 15 k-points, spin-polarised, light settings): 18 min on 4 vCPUs (AMD EPYC).", "VASP, r²SCAN-L single point (16 atoms, 40 k-points): 16 min on 16 vCPUs (AMD EPYC).", "The learned potential PET-OMat, finite-difference Hessian to precondition DFT's relaxation (16 atoms): 9 s on 4 vCPUs (AMD EPYC).", "VASP, r²SCAN-L relaxation (16 atoms, 15 k-points, 3 steps): 6.3 min on 16 vCPUs (Intel Xeon).", "VASP, r²SCAN-L single point with band energies (16 atoms, 20 k-points, bands at 131 k-points): 28 min on 16 vCPUs (AMD EPYC).", "Together these used 15 vCPU-hours."]}}